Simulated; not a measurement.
{"formula": "PdS", "space_group": "P4_2/m", "property": "Seebeck coefficient against doping and temperature", "of": {"carriers": "electrons"}, "method": {"name": "Boltzmann equation at a constant relaxation time, on HSE06's bands with spin–orbit coupling, as our own script fitted them to its levels and r²SCAN's", "program": "The DFT code and BoltzTraP2 26.3.1", "known_error": "In our tests on 16 doped crystals with gaps under 1 eV in r²SCAN, it missed 66 measured coefficients by 20 μV/K in the median, and nine in ten by under 70."}, "notes": ["BoltzTraP2 interpolated the bands from 199 k-points that symmetry leaves distinct, and misses further points near the edges by about 5 meV.", "Each mass is that of one parabolic band with as many electrons and the same conductivity or Seebeck coefficient. Those are of the electrons alone, and count the undoped crystal's own among them.", "The values without an axis are for grains of all orientations side by side.", "While one sign of carrier conducts, the coefficient depends on how the relaxation time changes with energy, and not on its length. The second set of values has scattering in proportion to the density of states, which in doped crystals missed measurements by more, nearly always falling short, and sometimes had the wrong sign.", "Doping only moves the Fermi level in the static crystal's bands, which is crude at 10²¹ per cm³. Phonon drag and polarons are left out, and whether the crystal can be so doped or so heated isn't calculated."], "caution": "Some of these results are doubtful; see the notes after them.", "values": {"net_doping_per_cm3": [1e+18, 1e+19, 1e+20, 1e+21], "seebeck_coefficient_microvolt_per_K": {"300 K": [-399, -209, -65, null], "600 K": [-488, -293, -120, null], "900 K": [-414, -344, -164, null]}, "seebeck_coefficient_with_scattering_by_density_of_states_microvolt_per_K": {"300 K": [-349, -166, -40, null], "600 K": [-439, -246, -81, null], "900 K": [-453, -293, -114, null]}, "seebeck_coefficient_by_axis_microvolt_per_K": {"a": {"300 K": [-401, -210, -66, null], "600 K": [-490, -294, -120, null], "900 K": [-445, -345, -164, null]}, "c": {"300 K": [-395, -206, -63, null], "600 K": [-485, -290, -118, null], "900 K": [-325, -341, -165, null]}}, "conductivity_over_relaxation_time_1e18_per_ohm_m_s": {"300 K": [0.059, 0.58, 5.6, null], "600 K": [0.057, 0.57, 5.4, null], "900 K": [0.084, 0.55, 5.2, null]}, "conductivity_over_relaxation_time_by_axis_1e18_per_ohm_m_s": {"a": {"300 K": [0.066, 0.66, 6.4, null], "600 K": [0.065, 0.64, 6.2, null], "900 K": [0.094, 0.62, 6.0, null]}, "c": {"300 K": [0.045, 0.44, 4.0, null], "600 K": [0.042, 0.42, 3.9, null], "900 K": [0.066, 0.4, 3.8, null]}}, "undoped_seebeck_coefficient_microvolt_per_K": {"600 K": -334, "900 K": -285}, "undoped_seebeck_coefficient_with_scattering_by_density_of_states_microvolt_per_K": {"600 K": -726, "900 K": -492}, "undoped_seebeck_coefficient_by_axis_microvolt_per_K": {"a": {"600 K": -488, "900 K": -364}, "c": {"600 K": -11, "900 K": -96}}, "undoped_conductivity_over_relaxation_time_1e18_per_ohm_m_s": {"600 K": 0.0018, "900 K": 0.054}, "undoped_conductivity_over_relaxation_time_by_axis_1e18_per_ohm_m_s": {"a": {"600 K": 0.0018, "900 K": 0.057}, "c": {"600 K": 0.0017, "900 K": 0.048}}, "undoped_carriers_of_each_sign_per_cm3": {"600 K": 2.4e+16, "900 K": 7.9e+17}, "fermi_level_above_the_conduction_band_bottom_eV": {"300 K": [-0.05, 0.02, 0.16, null], "600 K": [-0.16, -0.04, 0.14, null], "900 K": [-0.27, -0.11, 0.11, null]}, "conductivity_mass_in_electron_masses": {"300 K": [0.48, 0.48, 0.5, null], "600 K": [0.49, 0.5, 0.52, null], "900 K": [0.52, 0.52, 0.54, null]}, "seebeck_mass_in_electron_masses": {"300 K": [0.48, 0.48, 0.48, null], "600 K": [0.48, 0.48, 0.48, null], "900 K": [0.49, 0.49, 0.5, null]}, "highest_power_factor_over_relaxation_time_1e10_W_per_m_K2_s": {"300 K": 2.9, "600 K": 7.9, "900 K": 19}, "doping_at_that_power_factor_per_cm3": {"300 K": 3e+19, "600 K": 7e+19, "900 K": 8e+20}, "seebeck_coefficient_at_that_power_factor_microvolt_per_K": {"300 K": -134, "600 K": -140, "900 K": -77}, "with_a_coefficient_of_at_least_100_microvolt_per_K": {"highest_power_factor_over_relaxation_time_1e10_W_per_m_K2_s": {"900 K": 15}, "doping_at_that_power_factor_per_cm3": {"900 K": 2e+20}, "seebeck_coefficient_at_that_power_factor_microvolt_per_K": {"900 K": -123}}, "gap_of_these_bands_eV": 0.87}, "structure": {"cell": {"a": 6.474, "c": 6.636}, "sites": [["Pd", "2c", 0, 0.5, 0], ["Pd", "2e", 0, 0, 0.25], ["Pd", "4j", 0.4681, 0.2573, 0], ["S", "8k", 0.193, 0.3079, 0.2287]], "relaxed_in": "r²SCAN", "starting_structure": "a measured one from the Crystallography Open Database"}, "ground_state": {"method": "r²SCAN", "program": "dft", "energy_above_hull_meV_per_atom": 0, "magnetic_order": "none"}, "notes_on_the_results": {"notes": ["The bands are r²SCAN's, corrected by a fit to HSE06's own levels at 60 k-points. Near the edges the fit misses a point that is left out of it by about 22 meV, on average.", "The bands have a gap of 0.87 eV, against a gap of 0.17 eV in r²SCAN with spin–orbit coupling.", "Within 0.3 eV of their bottom, the conduction bands have minima at Γ (one valley). Near the valence band's top the fit misses one of HSE06's own levels by 83 meV.", "The undoped crystal's own electrons and holes change the coefficient by 10 μV/K or more up to 10¹⁸ per cm³ at 900 K, and the second set's often at heavier doping and lower temperature too. Those values hang on the gap, and on giving electrons and holes the same relaxation time.", "The undoped values hang on the gap, and the coefficient above all on the assumption that electrons and holes have the same relaxation time. At 600 K they hold only for a perfect crystal, since a real one's defects can outnumber so few carriers. At 300 K the gap is too wide for the sums to give them.", "A null Seebeck coefficient at one doping is where the Fermi level would lie over 0.5 eV beyond the gap, which wasn't calculated.", "The highest power factor is sought among the dopings of 10¹⁷ to 10²¹ per cm³ that give the coefficient the carriers' own sign, and leave the Fermi level within 0.5 eV of the gap. At 900 K it is still rising at one of those limits. At 900 K its coefficient is under 100 μV/K in size, so the carriers' own conduction of heat would leave a poor thermoelectric.", "The remaining notes are on the crystal's structure and ground state.", "In r²SCAN, a gap as narrow as this crystal's is often half the real one, or less."]}, "run_times": {"this_property": ["r²SCAN+SOC single point with band energies, 7 runs (16 atoms, 96 k-points): from 13 s (bands at 6 k-points) to 80 s (bands at 76 k-points) on 16 vCPUs (AMD EPYC), summing to 4.1 min.", "Gaussian-process model of a hybrid's correction to the bands, 5 runs: 1 to 3 s each on 4 vCPUs (AMD EPYC), summing to 11 s.", "HSE06+SOC single point with band energies, 9 runs (16 atoms, 3×3×3 k-mesh, bands at 6 k-points, light settings): 77 s to 1.7 min each on 32 vCPUs (AMD EPYC), summing to 14 min.", "BoltzTraP2, band interpolation and Boltzmann transport (16 atoms, 17 bands, 199 irreducible k-points): 5 s on 4 vCPUs (AMD EPYC).", "BoltzTraP2, band interpolation and search for valleys (16 atoms, 17 bands, 199 irreducible k-points): 3 s on 4 vCPUs (AMD EPYC).", "Together these used 8.3 vCPU-hours."]}}